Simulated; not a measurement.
{"formula": "Ba4NpSe6", "space_group": "R-3c", "property": "magnetic ground state among collinear orders", "method": {"name": "r²SCAN+rVV10", "program": "dft", "known_error": "On compounds of Ce, Yb and the actinides in our tests, it told rightly whether a magnet has a net moment or is an antiferromagnet in 29 of 41, and gave moments to 30 of 43 that have no magnetic order."}, "notes": ["The moments are spins alone, and a site's is that within a sphere whose radius is about 0.4 of its atom's shortest bond.", "The values with spin–orbit coupling rest on a further run, with no atom moved and the spins started along c. All the others leave it out. A small change in an actinide's spin doesn't show that the coupling matters little.", "A partly filled 5f shell has several states in r²SCAN, and a calculation can end in one that is up to 0.1 eV per atom above the lowest, with another gap and another ranking of the magnetic orders.", "The moments on neptunium are the spins alone, without the orbital moment, which opposes the spin and is usually as large or larger. The real moments on neptunium, and their order, may be quite different, or they may vanish.", "r²SCAN puts the filled 5f levels of neptunium too high and the empty ones too low, so the real gap may be much wider than r²SCAN's."], "caution": "Some of these results are doubtful; see the notes after them.", "structure": {"cell": {"a": 12.631, "c": 15.693}, "sites": [["Ba", "6a", 0, 0, 0.25], ["Ba", "18e", 0.3745, 0, 0.25], ["Np", "6b", 0, 0, 0], ["Se", "36f", 0.0288, 0.1949, 0.3954]], "relaxed_in": "r²SCAN+rVV10", "starting_structure": "a guess, made by putting other elements into another crystal's structure, and relaxing or resizing it with learned potentials"}, "values": {"magnetic_order": "ferromagnetic", "kind_of_order_is_decided_in_this_method": false, "net_moment_μB_per_formula_unit": 3.0, "magnetisation_T": 0.097, "site_moments_μB": {"Np": 3.04, "Se": -0.04}, "with_spin_orbit": {"sizes_of_spin_moments_μB": {"Np": 2.88}, "net_spin_moment_μB_per_formula_unit": 2.87}, "without_it_on_the_same_k_points": {"sizes_of_spin_moments_μB": {"Np": 3.04}, "net_spin_moment_μB_per_formula_unit": 3.0}}, "ground_state": {"method": "r²SCAN+rVV10", "program": "dft", "energy_above_hull_meV_per_atom": 0}, "notes_on_the_results": {"notes": ["By their coarse meshes of k-points, the list's energies can be several meV off.", "The magnetic order is undecided, since the lowest states are too close to rank with confidence. One of them has opposed spins and no net moment, and the values are for another.", "No state is clearly lower than this one, of those found from five collinear starts. The list's distances and energies, per Np, are from rougher runs with fewer k-points, on the structure relaxed from parallel spins. With the full k-points, and relaxed only where that promised a gain, the best other state lies 0.9 meV per Np lower. That is so slight that parallel spins are shown by convention. The gap depends on the order: in r²SCAN+rVV10 and on the same k-points, another state, with opposed spins and no net moment, has a gap that is 0.19 eV wider. In the list, the state at +372 is a metal."]}}